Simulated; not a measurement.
{"series": "Responses to fields and strains: ZnO with 20 X on cation sites, in a cell of 48 formula units, stress-free", "what_changes": "the element X", "about": "These values are gathered from the members' own records, and the series may have further members that aren't given here. A pair of members is compared in the methods that have both. The methods disagree on it if two put it in opposite orders, each by more than any stated margin, and it's otherwise too close to tell if one is within that margin. Signs are counted likewise. A percentage is null where the mean size is within the margin. Agreement between methods doesn't show that they're right.", "quantities": [{"quantity": "the wurtzite phase's static permittivity along c", "methods_and_checks": ["DFT, for one domain at 0 K, from structures that the learned potential PET-MAD proposed. Each functional has its own relaxations. Against measurements, the static permittivity of stress-free cells in r²SCAN+rVV10 had errors of +12 to +18% (2 values) in ZnO and its alloys."], "members": [{"member": "Mg", "r²SCAN+rVV10": 7.97, "r²SCAN": 8.05, "PBEsol": 8.7, "LDA": 8.21, "HSE06": 7.85}, {"member": "Be", "r²SCAN+rVV10": 9.31, "r²SCAN": 9.52, "PBEsol": 9.85, "LDA": 9.22, "HSE06": 9.56}, {"member": "Ca", "r²SCAN+rVV10": 12.71, "r²SCAN": 12.17, "PBEsol": 11.82, "LDA": 12.39, "HSE06": 10.6}, {"member": "Sr", "note": "No value in r²SCAN+rVV10. It stayed polar, but distorted past our own limit of 0.40 Å rms."}, {"member": "Cd", "note": "Its own record lists a doubt. In r²SCAN+rVV10 and r²SCAN the wurtzite phase's gap is under 0.6 eV, where a functional's error in the gap can weigh heavily on the responses.", "r²SCAN+rVV10": 11.21, "r²SCAN": 11.26, "HSE06": 9.97}], "agreement": {"margin": 0.05, "all methods": {"on_each_member's_sign": {"agree": 4, "disagree": 0}, "on_each_pair's_order": {"agree": 6, "disagree": 0}}, "r²SCAN against r²SCAN+rVV10": {"on_each_member's_sign": {"agree": 4, "disagree": 0}, "on_each_pair's_order": {"agree": 6, "disagree": 0}, "mean_difference": -0.05, "mean_absolute_difference_as_percent_of_the_mean_size": 2.1, "mean_absolute_difference_in_changes_between_members_as_percent_of_their_mean_size": 14.1}, "HSE06 against r²SCAN+rVV10": {"on_each_member's_sign": {"agree": 4, "disagree": 0}, "on_each_pair's_order": {"agree": 6, "disagree": 0}, "mean_difference": -0.805, "mean_absolute_difference_as_percent_of_the_mean_size": 9.0, "mean_absolute_difference_in_changes_between_members_as_percent_of_their_mean_size": 50.9}, "PBEsol against r²SCAN+rVV10": {"on_each_member's_sign": {"agree": 3, "disagree": 0}, "on_each_pair's_order": {"agree": 3, "disagree": 0}, "mean_difference": 0.127, "mean_absolute_difference_as_percent_of_the_mean_size": 7.2, "mean_absolute_difference_in_changes_between_members_as_percent_of_their_mean_size": 34.2}, "LDA against r²SCAN+rVV10": {"on_each_member's_sign": {"agree": 3, "disagree": 0}, "on_each_pair's_order": {"agree": 3, "disagree": 0}, "mean_difference": -0.0567, "mean_absolute_difference_as_percent_of_the_mean_size": 2.2, "mean_absolute_difference_in_changes_between_members_as_percent_of_their_mean_size": 11.8}}}, {"quantity": "the wurtzite phase's e33, in C/m²", "methods_and_checks": ["DFT, for one domain at 0 K, from structures that the learned potential PET-MAD proposed. Each functional has its own relaxations. Against measurements, the constants e of stress-free cells in r²SCAN+rVV10 had errors of +9 to +43% (3 values) in ZnO and its alloys."], "members": [{"member": "Mg", "r²SCAN+rVV10": 1.5, "r²SCAN": 1.43, "PBEsol": 1.43, "LDA": 1.5, "HSE06": 1.36}, {"member": "Be", "r²SCAN+rVV10": 0.86, "r²SCAN": 0.75, "PBEsol": 0.82, "LDA": 0.92, "HSE06": 0.57}, {"member": "Ca", "r²SCAN+rVV10": 2.35, "r²SCAN": 2.28, "PBEsol": 2.1, "LDA": 2.42, "HSE06": 1.98}, {"member": "Sr", "note": "No value in r²SCAN+rVV10. It stayed polar, but distorted past our own limit of 0.40 Å rms."}, {"member": "Cd", "note": "Its own record lists a doubt. In r²SCAN+rVV10 and r²SCAN the wurtzite phase's gap is under 0.6 eV, where a functional's error in the gap can weigh heavily on the responses.", "r²SCAN+rVV10": 1.49, "r²SCAN": 1.42, "HSE06": 1.27}], "agreement": {"margin": 0.015, "all methods": {"on_each_member's_sign": {"agree": 4, "disagree": 0}, "on_each_pair's_order": {"agree": 5, "disagree": 0, "too_close_to_tell": 1}}, "r²SCAN against r²SCAN+rVV10": {"on_each_member's_sign": {"agree": 4, "disagree": 0}, "on_each_pair's_order": {"agree": 5, "disagree": 0, "too_close_to_tell": 1}, "mean_difference": -0.08, "mean_absolute_difference_as_percent_of_the_mean_size": 5.2, "mean_absolute_difference_in_changes_between_members_as_percent_of_their_mean_size": 2.7}, "HSE06 against r²SCAN+rVV10": {"on_each_member's_sign": {"agree": 4, "disagree": 0}, "on_each_pair's_order": {"agree": 5, "disagree": 0, "too_close_to_tell": 1}, "mean_difference": -0.255, "mean_absolute_difference_as_percent_of_the_mean_size": 16.5, "mean_absolute_difference_in_changes_between_members_as_percent_of_their_mean_size": 17.0}, "PBEsol against r²SCAN+rVV10": {"on_each_member's_sign": {"agree": 3, "disagree": 0}, "on_each_pair's_order": {"agree": 3, "disagree": 0}, "mean_difference": -0.12, "mean_absolute_difference_as_percent_of_the_mean_size": 7.6, "mean_absolute_difference_in_changes_between_members_as_percent_of_their_mean_size": 14.1}, "LDA against r²SCAN+rVV10": {"on_each_member's_sign": {"agree": 3, "disagree": 0}, "on_each_pair's_order": {"agree": 3, "disagree": 0}, "mean_difference": 0.0433, "mean_absolute_difference_as_percent_of_the_mean_size": 2.8, "mean_absolute_difference_in_changes_between_members_as_percent_of_their_mean_size": 4.7}}}, {"quantity": "the wurtzite phase's d33 with its plane clamped, in pm/V", "methods_and_checks": ["DFT, for one domain at 0 K, from structures that the learned potential PET-MAD proposed. Each functional has its own relaxations. Against measurements, the constants d of stress-free cells in r²SCAN+rVV10 had errors of +71 to +122% (2 values) in ZnO and its alloys."], "members": [{"member": "Mg", "r²SCAN+rVV10": 7.9, "r²SCAN": 7.53, "PBEsol": 7.85, "LDA": 7.62, "HSE06": 7.13}, {"member": "Be", "r²SCAN+rVV10": 3.06, "r²SCAN": 2.74, "PBEsol": 3.01, "LDA": 3.09, "HSE06": 2.19}, {"member": "Ca", "note": "Its own record lists a doubt. The wurtzite phase's softest strain has a modulus of 21 GPa in r²SCAN+rVV10, 19 GPa in r²SCAN, 18 GPa in PBEsol, 16 GPa in LDA and 24 GPa in HSE06, so the constants d that involve it are uncertain.", "r²SCAN+rVV10": 24.63, "r²SCAN": 24.78, "PBEsol": 22.91, "LDA": 25.52, "HSE06": 20.6}, {"member": "Sr", "note": "No value in r²SCAN+rVV10. It stayed polar, but distorted past our own limit of 0.40 Å rms."}, {"member": "Cd", "note": "Its own record lists a doubt. In r²SCAN+rVV10 and r²SCAN the wurtzite phase's gap is under 0.6 eV, where a functional's error in the gap can weigh heavily on the responses.", "r²SCAN+rVV10": 9.0, "r²SCAN": 8.56, "HSE06": 7.49}], "agreement": {"margin": 0.05, "all methods": {"on_each_member's_sign": {"agree": 4, "disagree": 0}, "on_each_pair's_order": {"agree": 6, "disagree": 0}}, "r²SCAN against r²SCAN+rVV10": {"on_each_member's_sign": {"agree": 4, "disagree": 0}, "on_each_pair's_order": {"agree": 6, "disagree": 0}, "mean_difference": -0.245, "mean_absolute_difference_as_percent_of_the_mean_size": 2.9, "mean_absolute_difference_in_changes_between_members_as_percent_of_their_mean_size": 2.8}, "HSE06 against r²SCAN+rVV10": {"on_each_member's_sign": {"agree": 4, "disagree": 0}, "on_each_pair's_order": {"agree": 6, "disagree": 0}, "mean_difference": -1.79, "mean_absolute_difference_as_percent_of_the_mean_size": 16.1, "mean_absolute_difference_in_changes_between_members_as_percent_of_their_mean_size": 15.8}, "PBEsol against r²SCAN+rVV10": {"on_each_member's_sign": {"agree": 3, "disagree": 0}, "on_each_pair's_order": {"agree": 3, "disagree": 0}, "mean_difference": -0.607, "mean_absolute_difference_as_percent_of_the_mean_size": 5.1, "mean_absolute_difference_in_changes_between_members_as_percent_of_their_mean_size": 7.7}, "LDA against r²SCAN+rVV10": {"on_each_member's_sign": {"agree": 3, "disagree": 0}, "on_each_pair's_order": {"agree": 3, "disagree": 0}, "mean_difference": 0.213, "mean_absolute_difference_as_percent_of_the_mean_size": 3.4, "mean_absolute_difference_in_changes_between_members_as_percent_of_their_mean_size": 5.4}}}, {"quantity": "the wurtzite phase's thickness coupling kt², in %", "methods_and_checks": ["DFT, for one domain at 0 K, from structures that the learned potential PET-MAD proposed. Each functional has its own relaxations. This quantity wasn't checked against measurements in ZnO."], "members": [{"member": "Mg", "r²SCAN+rVV10": 14.3, "r²SCAN": 13.2, "PBEsol": 12.7, "LDA": 13.6, "HSE06": 12.3}, {"member": "Be", "r²SCAN+rVV10": 3.1, "r²SCAN": 2.4, "PBEsol": 2.8, "LDA": 3.4, "HSE06": 1.4}, {"member": "Ca", "r²SCAN+rVV10": 33.9, "r²SCAN": 34.4, "PBEsol": 31.5, "LDA": 36.0, "HSE06": 30.3}, {"member": "Sr", "note": "No value in r²SCAN+rVV10. It stayed polar, but distorted past our own limit of 0.40 Å rms."}, {"member": "Cd", "note": "Its own record lists a doubt. In r²SCAN+rVV10 and r²SCAN the wurtzite phase's gap is under 0.6 eV, where a functional's error in the gap can weigh heavily on the responses.", "r²SCAN+rVV10": 11.9, "r²SCAN": 10.9, "HSE06": 9.7}], "agreement": {"margin": 0.15, "all methods": {"on_each_member's_sign": {"agree": 4, "disagree": 0}, "on_each_pair's_order": {"agree": 6, "disagree": 0}}, "r²SCAN against r²SCAN+rVV10": {"on_each_member's_sign": {"agree": 4, "disagree": 0}, "on_each_pair's_order": {"agree": 6, "disagree": 0}, "mean_difference": -0.575, "mean_absolute_difference_as_percent_of_the_mean_size": 5.2, "mean_absolute_difference_in_changes_between_members_as_percent_of_their_mean_size": 5.4}, "HSE06 against r²SCAN+rVV10": {"on_each_member's_sign": {"agree": 4, "disagree": 0}, "on_each_pair's_order": {"agree": 6, "disagree": 0}, "mean_difference": -2.38, "mean_absolute_difference_as_percent_of_the_mean_size": 15.0, "mean_absolute_difference_in_changes_between_members_as_percent_of_their_mean_size": 6.2}, "PBEsol against r²SCAN+rVV10": {"on_each_member's_sign": {"agree": 3, "disagree": 0}, "on_each_pair's_order": {"agree": 3, "disagree": 0}, "mean_difference": -1.43, "mean_absolute_difference_as_percent_of_the_mean_size": 8.4, "mean_absolute_difference_in_changes_between_members_as_percent_of_their_mean_size": 6.8}, "LDA against r²SCAN+rVV10": {"on_each_member's_sign": {"agree": 3, "disagree": 0}, "on_each_pair's_order": {"agree": 3, "disagree": 0}, "mean_difference": 0.567, "mean_absolute_difference_as_percent_of_the_mean_size": 6.0, "mean_absolute_difference_in_changes_between_members_as_percent_of_their_mean_size": 9.1}}}, {"quantity": "the wurtzite phase's C33, in GPa", "methods_and_checks": ["DFT, for one domain at 0 K, from structures that the learned potential PET-MAD proposed. Each functional has its own relaxations. Against measurements, the stiffness of stress-free cells in r²SCAN+rVV10 had errors of −19 to +14% (5 values) in ZnO and its alloys."], "members": [{"member": "Mg", "r²SCAN+rVV10": 189.0, "r²SCAN": 190.0, "PBEsol": 182.0, "LDA": 197.0, "HSE06": 191.0}, {"member": "Be", "r²SCAN+rVV10": 281.0, "r²SCAN": 273.0, "PBEsol": 273.0, "LDA": 299.0, "HSE06": 259.0}, {"member": "Ca", "r²SCAN+rVV10": 95.0, "r²SCAN": 92.0, "PBEsol": 92.0, "LDA": 95.0, "HSE06": 96.0}, {"member": "Sr", "note": "No value in r²SCAN+rVV10. It stayed polar, but distorted past our own limit of 0.40 Å rms."}, {"member": "Cd", "note": "Its own record lists a doubt. In r²SCAN+rVV10 and r²SCAN the wurtzite phase's gap is under 0.6 eV, where a functional's error in the gap can weigh heavily on the responses.", "r²SCAN+rVV10": 166.0, "r²SCAN": 166.0, "HSE06": 169.0}], "agreement": {"margin": 1.5, "all methods": {"on_each_member's_sign": {"agree": 4, "disagree": 0}, "on_each_pair's_order": {"agree": 6, "disagree": 0}}, "r²SCAN against r²SCAN+rVV10": {"on_each_member's_sign": {"agree": 4, "disagree": 0}, "on_each_pair's_order": {"agree": 6, "disagree": 0}, "mean_difference": -2.5, "mean_absolute_difference_as_percent_of_the_mean_size": 1.6, "mean_absolute_difference_in_changes_between_members_as_percent_of_their_mean_size": 5.2}, "HSE06 against r²SCAN+rVV10": {"on_each_member's_sign": {"agree": 4, "disagree": 0}, "on_each_pair's_order": {"agree": 6, "disagree": 0}, "mean_difference": -4.0, "mean_absolute_difference_as_percent_of_the_mean_size": 3.8, "mean_absolute_difference_in_changes_between_members_as_percent_of_their_mean_size": 13.1}, "PBEsol against r²SCAN+rVV10": {"on_each_member's_sign": {"agree": 3, "disagree": 0}, "on_each_pair's_order": {"agree": 3, "disagree": 0}, "mean_difference": -6.0, "mean_absolute_difference_as_percent_of_the_mean_size": 3.2, "mean_absolute_difference_in_changes_between_members_as_percent_of_their_mean_size": 2.7}, "LDA against r²SCAN+rVV10": {"on_each_member's_sign": {"agree": 3, "disagree": 0}, "on_each_pair's_order": {"agree": 3, "disagree": 0}, "mean_difference": 8.67, "mean_absolute_difference_as_percent_of_the_mean_size": 4.6, "mean_absolute_difference_in_changes_between_members_as_percent_of_their_mean_size": 9.7}}}]}